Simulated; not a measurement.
{"material": "Pt₇Cu on Si(110)", "family": "metallic compounds on silicon and germanium", "design": {"semiconductor": "Si", "face": "(110)", "contact": "Pt7Cu"}, "name": "Pt₇Cu on Si(110)", "semiconductor": "Si", "semiconductor_face": "(110)", "contact": "Pt7Cu", "contact_structure": "relaxed from COD 9017665", "contact_space_group": "Fm-3m", "spin": "none, so any magnetic order is left out", "terminating_element": null, "segregated_element": null, "method": "Periodic cells of alternating semiconductor and contact, each with two interfaces and its own orientation of the contact, which takes the strain. The learned potential PET-MAD chose each cell's endings and arrangement. Our DFT code then relaxed all but the semiconductor's middle in r²SCAN (PAW, 480 eV). A barrier joins r²SCAN's Fermi level to the bulk's HSE06 band edges through the electrostatic potential in that middle, with spin–orbit coupling in the valence edge. It and the interface energy are means of the cell's two interfaces. The interface energy is against the bulk semiconductor and the strained contact, whose strain energy is the learned potential's, at the chemical potentials given, and against the pure element for any added atoms. A relaxation has settled once its forces are under 0.12 eV/Å and the next step promises under 0.03 eV, or once they are under 0.35 eV/Å and two steps have gained under 0.03 eV.", "check_against_measurements": {"summary": "This method failed its comparison with measurements on such contacts. Against published barriers of 12 compound contacts on Si and Ge, half of them sputtered nitrides and most with one reading, it was 0.30 eV off (root mean square). The difference between two contacts was 0.36 eV off, which is worse than the 0.26 eV of predicting none, and had the right sign in only 7 of 18 pairs that differ by 0.2 eV or more. Three of the nitrides, including the worst miss, had an amorphous layer at the interface, which the calculation lacks, but it fails without them too. SiGe and interface energies are unchecked. So these values are this method's, and aren't known to be a real contact's.", "properties": {}}, "notes": ["every interface is clean and at 0 K; the search lets the outer 3 to 4 Å of each crystal mix, which for a reactive metal can take up most or all of the contact, as that may be only 11 Å thick", "the search is short and can miss the lowest arrangement, and the barriers have no image lowering or band bending", "the k-mesh is shifted to leave out the zone's centre, so states at a band's very edge aren't sampled; a negative barrier means that the Fermi level lies in the band, and its size is rough", "VASP supplied the band edges' small steps from the k-mesh to the true extrema, and the spin–orbit shift"], "caution": "Some of these results are doubtful; see the notes after them.", "electron_barrier_eV": 0.63, "hole_barrier_eV": 0.49, "hse06_band_gap_eV": 1.12, "interface_energy_J_per_m2": -2.96, "values_are": "means over the cells", "cells_without_a_result": 0, "barrier_standard_error_eV": 0.11, "barrier_standard_error_is": "from the difference between a cell's two interfaces", "chemical_potentials_against_the_elements_eV": {"Si": 0.0, "Pt": -0.05, "Cu": -0.36}, "cells": [{"contact_face": "(110)", "contact_strains_percent": [-1.5, -1.5], "area_angstrom2": 41.8, "formula": "Cu4Pt34Si55", "electron_barrier_eV": 0.57, "hole_barrier_eV": 0.55, "interface_energy_J_per_m2": -3.03, "rough_electron_barriers_at_the_semiconductors_upper_and_lower_faces_from_the_field_in_its_middle_eV": [0.28, 0.86], "depth_of_the_deepest_atom_whose_bonding_differs_from_the_bulks_angstrom": 5.8, "k_mesh": [6, 4, 1], "largest_force_eV_per_angstrom": 0.088, "relaxation_settled": true, "thickest_mixed_layer_angstrom": 7.1, "contact_atoms": 38, "contact_atoms_over_3.6_angstrom_from_the_semiconductors": 5, "structure_from_the_learned_potential": {"lattice_angstrom": [[0.0, 5.44, 0.0], [-7.693, 0.0, 0.0], [1.986, 2.187, 38.281]], "species": ["Pt", "Pt", "Pt", "Pt", "Si", "Si", "Si", "Cu", "Si", "Si", "Pt", "Pt", "Pt", "Si", "Pt", "Si", "Si", "Si", "Pt", "Si", "Pt", "Pt", "Si", "Si", "Pt", "Si", "Si", "Si", "Si", "Si", "Si", "Si", "Si", "Si", "Si", "Si", "Si", "Si", "Si", "Si", "Si", "Si", "Si", "Si", "Si", "Si", "Si", "Si", "Si", "Si", "Si", "Si", "Si", "Si", "Si", "Si", "Si", "Si", "Si", "Si", "Pt", "Si", "Pt", "Pt", "Si", "Si", "Si", "Si", "Pt", "Pt", "Pt", "Pt", "Pt", "Si", "Cu", "Si", "Si", "Pt", "Pt", "Pt", "Pt", "Pt", "Cu", "Pt", "Pt", "Pt", "Pt", "Pt", "Pt", "Pt", "Cu", "Pt", "Pt"], "cartesian_positions_angstrom": [[-3.884, 0.098, -17.163], [-0.181, 0.189, -17.148], [-3.878, 2.769, -16.979], [-0.105, 2.895, -16.816], [-2.049, 4.269, -16.262], [-5.887, 4.454, -16.208], [-1.988, 1.369, -16.094], [-5.847, 1.373, -15.775], [-4.114, 2.72, -14.626], [-0.138, 3.073, -14.437], [-2.258, 4.207, -13.841], [-5.668, 4.289, -13.693], [-1.971, 1.471, -13.65], [-4.262, 0.718, -13.097], [-6.54, 1.565, -13.133], [-0.292, 5.226, -12.613], [-4.384, 4.092, -11.569], [-2.323, 2.932, -11.563], [-2.827, 0.633, -11.046], [-6.767, 2.474, -10.95], [-0.642, 4.186, -10.473], [-4.661, 2.45, -9.826], [-1.248, 1.634, -9.557], [-4.511, 5.337, -9.469], [-6.764, 0.709, -9.233], [-7.571, 4.274, -7.848], [-3.891, 3.988, -7.683], [-5.904, 2.6, -7.724], [-1.827, 2.862, -7.676], [-5.774, 1.34, -5.747], [-1.903, 1.384, -5.793], [-3.845, -0.003, -5.78], [0.004, -0.001, -5.779], [-3.846, 4.08, -3.846], [0.0, 4.08, -3.846], [-1.923, 2.72, -3.846], [-5.77, 2.72, -3.846], [-1.923, 1.36, -1.923], [-5.77, 1.36, -1.923], [0.0, 0.0, -1.923], [-3.846, 0.0, -1.923], [0.0, 4.08, 0.0], [-3.846, 4.08, 0.0], [-5.77, 2.72, 0.0], [-1.923, 2.72, 0.0], [-5.77, 1.36, 1.923], [-1.923, 1.36, 1.923], [-3.846, 0.0, 1.923], [0.0, 0.0, 1.923], [-3.846, 4.08, 3.846], [0.0, 4.08, 3.846], [-1.923, 2.72, 3.846], [-5.77, 2.72, 3.846], [-1.88, 1.328, 5.794], [-5.81, 1.383, 5.77], [0.014, -0.028, 5.776], [-3.886, 0.09, 5.694], [-3.909, 3.972, 7.424], [-7.699, 3.981, 7.65], [-5.775, 2.657, 7.764], [-2.889, 0.574, 8.096], [-1.982, 2.753, 7.757], [-1.09, 4.269, 9.757], [-5.184, 1.754, 9.843], [-2.965, 0.622, 10.397], [-7.109, 0.425, 10.467], [-3.154, 3.18, 10.776], [-6.908, 3.103, 10.792], [-5.145, 4.645, 11.286], [-1.171, 1.948, 11.618], [-2.576, 5.026, 12.498], [-6.423, 1.289, 12.752], [-3.644, 2.419, 13.068], [-5.65, 3.578, 13.308], [-0.211, 3.277, 13.984], [-0.749, 0.754, 13.812], [-3.88, 0.463, 14.452], [-5.936, 4.949, 15.104], [-1.936, 4.767, 15.248], [-2.054, 2.082, 15.329], [-5.552, 2.183, 15.284], [-7.699, 3.552, 16.762], [-3.877, 0.866, 16.901], [-7.696, 0.861, 16.737], [-3.888, 3.663, 16.808], [-5.815, 4.962, 18.21], [-1.978, 2.237, 18.181], [-5.789, 2.243, 18.175], [-1.948, 4.95, 18.215], [-3.891, 0.879, 19.694], [-7.728, 3.619, 19.55], [-3.901, 3.631, 19.676], [-7.714, 0.856, 19.597]]}, "structure_relaxed_in_r2scan": {"lattice_angstrom": [[0.0, 5.44, 0.0], [-7.693, 0.0, 0.0], [1.966, 2.229, 38.316]], "species": ["Pt", "Pt", "Pt", "Pt", "Si", "Si", "Si", "Cu", "Si", "Si", "Pt", "Pt", "Pt", "Si", "Pt", "Si", "Si", "Si", "Pt", "Si", "Pt", "Pt", "Si", "Si", "Pt", "Si", "Si", "Si", "Si", "Si", "Si", "Si", "Si", "Si", "Si", "Si", "Si", "Si", "Si", "Si", "Si", "Si", "Si", "Si", "Si", "Si", "Si", "Si", "Si", "Si", "Si", "Si", "Si", "Si", "Si", "Si", "Si", "Si", "Si", "Si", "Pt", "Si", "Pt", "Pt", "Si", "Si", "Si", "Si", "Pt", "Pt", "Pt", "Pt", "Pt", "Si", "Cu", "Si", "Si", "Pt", "Pt", "Pt", "Pt", "Pt", "Cu", "Pt", "Pt", "Pt", "Pt", "Pt", "Pt", "Pt", "Cu", "Pt", "Pt"], "cartesian_positions_angstrom": [[-3.818, 0.031, -17.2], [-0.107, 0.159, -17.205], [-3.762, 2.696, -16.954], [-0.022, 2.852, -16.81], [-1.955, 4.232, -16.343], [-5.825, 4.419, -16.223], [-1.893, 1.294, -16.089], [-5.777, 1.298, -15.787], [-4.047, 2.63, -14.616], [-0.092, 3.049, -14.441], [-2.258, 4.199, -13.943], [-5.592, 4.254, -13.742], [-1.869, 1.461, -13.633], [-4.206, 0.662, -13.139], [-6.514, 1.52, -13.12], [-0.226, 5.15, -12.681], [-4.349, 4.094, -11.572], [-2.301, 2.945, -11.638], [-2.915, 0.692, -11.031], [-6.814, 2.463, -10.957], [-0.649, 4.194, -10.523], [-4.785, 2.515, -9.79], [-1.312, 1.651, -9.559], [-4.532, 5.369, -9.433], [-6.801, 0.702, -9.275], [-7.599, 4.285, -7.842], [-3.932, 3.993, -7.66], [-5.951, 2.618, -7.685], [-1.858, 2.892, -7.67], [-5.801, 1.335, -5.74], [-1.922, 1.397, -5.797], [-3.861, 0.006, -5.77], [-0.022, 0.004, -5.776], [-3.846, 4.08, -3.846], [0.0, 4.08, -3.846], [-1.923, 2.72, -3.846], [-5.77, 2.72, -3.846], [-1.923, 1.36, -1.923], [-5.77, 1.36, -1.923], [0.0, 0.0, -1.923], [-3.846, 0.0, -1.923], [0.0, 4.08, 0.0], [-3.846, 4.08, 0.0], [-5.77, 2.72, 0.0], [-1.923, 2.72, 0.0], [-5.77, 1.36, 1.923], [-1.923, 1.36, 1.923], [-3.846, 0.0, 1.923], [0.0, 0.0, 1.923], [-3.846, 4.08, 3.846], [0.0, 4.08, 3.846], [-1.923, 2.72, 3.846], [-5.77, 2.72, 3.846], [-1.858, 1.323, 5.762], [-5.806, 1.406, 5.794], [0.032, -0.023, 5.778], [-3.887, 0.094, 5.709], [-3.909, 3.925, 7.398], [-7.75, 3.993, 7.636], [-5.814, 2.695, 7.781], [-2.805, 0.479, 8.032], [-1.99, 2.707, 7.74], [-1.199, 4.195, 9.76], [-5.319, 1.74, 9.868], [-3.179, 0.58, 10.321], [-7.238, 0.398, 10.419], [-3.283, 3.112, 10.826], [-7.021, 3.076, 10.809], [-5.28, 4.654, 11.224], [-1.279, 1.856, 11.519], [-2.7, 5.049, 12.437], [-6.5, 1.317, 12.741], [-3.593, 2.466, 13.16], [-5.618, 3.579, 13.272], [-0.147, 3.243, 14.058], [-0.871, 0.817, 13.736], [-3.859, 0.464, 14.476], [-5.913, 4.946, 15.078], [-1.904, 4.774, 15.22], [-2.007, 2.075, 15.392], [-5.513, 2.173, 15.286], [-7.647, 3.552, 16.758], [-3.845, 0.857, 16.925], [-7.638, 0.844, 16.756], [-3.852, 3.665, 16.809], [-5.761, 4.952, 18.242], [-1.938, 2.236, 18.187], [-5.729, 2.232, 18.186], [-1.899, 4.953, 18.2], [-3.826, 0.857, 19.714], [-7.688, 3.606, 19.514], [-3.832, 3.621, 19.685], [-7.678, 0.86, 19.595]]}}, {"contact_face": "(100)", "contact_strains_percent": [4.5, -1.5], "area_angstrom2": 62.8, "formula": "Cu6Pt50Si80", "electron_barrier_eV": 0.76, "hole_barrier_eV": 0.36, "interface_energy_J_per_m2": -2.92, "depth_of_the_deepest_atom_whose_bonding_differs_from_the_bulks_angstrom": 3.9, "k_mesh": [6, 2, 1], "largest_force_eV_per_angstrom": 0.109, "relaxation_settled": true, "thickest_mixed_layer_angstrom": 6.9, "contact_atoms": 56, "contact_atoms_over_3.6_angstrom_from_the_semiconductors": 5, "structure_from_the_learned_potential": {"lattice_angstrom": [[0.0, 5.44, 0.0], [-11.539, 0.0, 0.0], [1.861, -0.503, 37.398]], "species": ["Si", "Si", "Cu", "Cu", "Pt", "Pt", "Pt", "Si", "Pt", "Si", "Pt", "Si", "Pt", "Si", "Si", "Pt", "Si", "Pt", "Pt", "Pt", "Si", "Pt", "Si", "Si", "Pt", "Si", "Pt", "Si", "Si", "Si", "Pt", "Si", "Si", "Si", "Si", "Si", "Si", "Si", "Si", "Si", "Si", "Si", "Si", "Si", "Si", "Si", "Si", "Si", "Si", "Si", "Si", "Si", "Si", "Si", "Si", "Si", "Si", "Si", "Si", "Si", "Si", "Si", "Si", "Si", "Si", "Si", "Si", "Si", "Si", "Si", "Si", "Si", "Si", "Si", "Si", "Si", "Si", "Si", "Si", "Si", "Si", "Si", "Si", "Si", "Si", "Pt", "Si", "Pt", "Pt", "Pt", "Pt", "Pt", "Pt", "Si", "Pt", "Si", "Si", "Si", "Cu", "Pt", "Si", "Pt", "Si", "Pt", "Pt", "Pt", "Pt", "Cu", "Si", "Si", "Si", "Si", "Pt", "Pt", "Pt", "Pt", "Pt", "Pt", "Pt", "Pt", "Cu", "Cu", "Pt", "Pt", "Pt", "Pt", "Pt", "Pt", "Pt", "Pt", "Pt", "Pt", "Pt", "Pt", "Pt", "Pt"], "cartesian_positions_angstrom": [[-5.501, 1.273, -16.149], [-8.538, 1.128, -16.25], [-8.507, 3.839, -15.798], [-2.36, 1.127, -15.635], [-11.117, 1.115, -15.542], [-5.604, 3.78, -15.321], [-2.348, 3.793, -15.222], [-0.862, -0.142, -14.019], [-10.07, 4.505, -13.849], [-0.368, 2.814, -14.234], [-8.829, 1.771, -14.04], [-4.011, 0.071, -14.339], [-5.9, 1.482, -13.716], [-7.405, 3.737, -13.75], [-4.102, 3.189, -13.448], [-2.27, 1.623, -13.05], [-9.384, 0.472, -11.984], [-7.094, -0.334, -11.8], [-11.925, 3.684, -11.96], [-4.272, 5.116, -11.867], [-7.001, 2.286, -11.612], [-9.297, 2.894, -11.497], [-1.912, 5.344, -11.42], [-4.068, 3.081, -10.712], [-10.463, -0.414, -10.048], [-1.832, 2.457, -10.682], [-5.574, 1.436, -9.905], [-9.586, 1.676, -9.529], [-7.728, 0.133, -9.488], [-3.676, 0.072, -9.406], [-1.329, 0.712, -9.234], [-5.783, 2.608, -7.848], [-7.654, 4.07, -7.686], [-0.129, 4.335, -7.828], [-1.791, 2.606, -7.74], [-9.722, 2.934, -7.625], [-3.8, 3.904, -7.693], [-1.915, 1.361, -5.749], [-9.637, 1.414, -5.794], [-5.744, 1.35, -5.811], [-0.007, 0.024, -5.746], [-7.687, 0.028, -5.781], [-3.825, -0.05, -5.806], [0.0, 4.08, -3.846], [-7.693, 4.08, -3.846], [-3.846, 4.08, -3.846], [-9.616, 2.72, -3.846], [-5.77, 2.72, -3.846], [-1.923, 2.72, -3.846], [-9.616, 1.36, -1.923], [-5.77, 1.36, -1.923], [-1.923, 1.36, -1.923], [-7.693, 0.0, -1.923], [-3.846, 0.0, -1.923], [0.0, 0.0, -1.923], [-7.693, 4.08, 0.0], [-3.846, 4.08, 0.0], [0.0, 4.08, 0.0], [-5.77, 2.72, 0.0], [-1.923, 2.72, 0.0], [-9.616, 2.72, 0.0], [-5.77, 1.36, 1.923], [-1.923, 1.36, 1.923], [-9.616, 1.36, 1.923], [-3.846, 0.0, 1.923], [0.0, 0.0, 1.923], [-7.693, 0.0, 1.923], [-3.846, 4.08, 3.846], [0.0, 4.08, 3.846], [-7.693, 4.08, 3.846], [-1.923, 2.72, 3.846], [-9.616, 2.72, 3.846], [-5.77, 2.72, 3.846], [-1.94, 1.319, 5.72], [-9.573, 1.366, 5.972], [-5.796, 1.436, 5.842], [0.008, 0.036, 5.768], [-7.657, 0.062, 5.642], [-3.905, 0.029, 5.688], [-3.941, 3.927, 7.395], [-7.656, 4.584, 7.762], [-0.215, 4.086, 7.626], [-2.019, 2.605, 7.676], [-6.447, 1.992, 8.129], [-9.596, 3.231, 7.826], [-8.811, 1.207, 8.609], [-3.365, -0.162, 9.126], [-5.682, 4.043, 9.013], [-1.959, 1.622, 9.791], [-10.858, 4.305, 9.8], [-5.008, 1.37, 10.03], [-8.171, 4.308, 10.27], [-2.022, 4.304, 10.803], [0.375, 1.238, 9.672], [-9.498, 2.079, 11.234], [-7.265, 0.98, 10.702], [-4.076, 3.22, 11.245], [-3.458, 0.477, 11.81], [-0.013, 3.373, 12.226], [-5.646, 4.853, 12.024], [-7.58, 3.396, 12.406], [-0.278, 6.056, 12.046], [-9.638, 5.156, 12.179], [-2.374, 2.324, 12.869], [-7.724, 1.075, 13.105], [-6.084, 3.161, 14.208], [-9.434, 3.481, 13.841], [-3.911, 0.57, 14.114], [-0.591, 3.379, 14.442], [-6.372, 0.745, 15.009], [-3.71, 3.334, 14.542], [-0.593, 0.662, 14.383], [-2.108, 4.739, 15.773], [-8.033, 4.764, 15.898], [-2.057, 1.986, 15.869], [-8.093, 2.084, 15.986], [-4.874, 4.729, 16.162], [-10.802, 4.761, 15.89], [-4.751, 2.005, 16.304], [-10.799, 2.005, 15.848], [-3.4, 3.363, 18.16], [-9.482, 3.381, 17.902], [-3.389, 0.564, 18.1], [-9.492, 0.652, 17.911], [-0.688, 0.634, 17.988], [-6.564, 0.65, 17.896], [-0.695, 3.366, 18.02], [-6.552, 3.391, 17.911], [-10.754, 2.024, 19.957], [-5.116, 2.033, 19.86], [-10.772, 4.692, 19.925], [-5.072, 4.729, 20.003], [-2.04, 2.017, 20.047], [-8.031, 2.035, 19.793], [-2.096, 4.694, 20.189], [-8.035, 4.667, 19.827]]}, "structure_relaxed_in_r2scan": {"lattice_angstrom": [[0.0, 5.44, 0.0], [-11.539, 0.0, 0.0], [1.883, -0.507, 37.41]], "species": ["Si", "Si", "Cu", "Cu", "Pt", "Pt", "Pt", "Si", "Pt", "Si", "Pt", "Si", "Pt", "Si", "Si", "Pt", "Si", "Pt", "Pt", "Pt", "Si", "Pt", "Si", "Si", "Pt", "Si", "Pt", "Si", "Si", "Si", "Pt", "Si", "Si", "Si", "Si", "Si", "Si", "Si", "Si", "Si", "Si", "Si", "Si", "Si", "Si", "Si", "Si", "Si", "Si", "Si", "Si", "Si", "Si", "Si", "Si", "Si", "Si", "Si", "Si", "Si", "Si", "Si", "Si", "Si", "Si", "Si", "Si", "Si", "Si", "Si", "Si", "Si", "Si", "Si", "Si", "Si", "Si", "Si", "Si", "Si", "Si", "Si", "Si", "Si", "Si", "Pt", "Si", "Pt", "Pt", "Pt", "Pt", "Pt", "Pt", "Si", "Pt", "Si", "Si", "Si", "Cu", "Pt", "Si", "Pt", "Si", "Pt", "Pt", "Pt", "Pt", "Cu", "Si", "Si", "Si", "Si", "Pt", "Pt", "Pt", "Pt", "Pt", "Pt", "Pt", "Pt", "Cu", "Cu", "Pt", "Pt", "Pt", "Pt", "Pt", "Pt", "Pt", "Pt", "Pt", "Pt", "Pt", "Pt", "Pt", "Pt"], "cartesian_positions_angstrom": [[-5.506, 1.344, -16.123], [-8.604, 1.13, -16.225], [-8.547, 3.8, -15.801], [-2.323, 1.082, -15.642], [-11.152, 1.104, -15.55], [-5.618, 3.69, -15.359], [-2.239, 3.766, -15.234], [-0.824, -0.165, -13.988], [-10.028, 4.548, -13.792], [-0.289, 2.816, -14.189], [-8.932, 1.816, -14.024], [-4.116, 0.089, -14.389], [-5.901, 1.644, -13.52], [-7.399, 3.701, -13.762], [-4.035, 3.26, -13.503], [-2.296, 1.603, -13.091], [-9.344, 0.489, -11.932], [-7.052, -0.338, -11.788], [-11.911, 3.622, -11.92], [-4.271, 5.111, -11.894], [-6.918, 2.676, -11.481], [-9.29, 2.874, -11.449], [-1.916, 5.31, -11.472], [-4.074, 3.275, -10.408], [-10.507, -0.412, -10.041], [-1.931, 2.408, -10.768], [-5.589, 1.51, -9.918], [-9.513, 1.629, -9.48], [-7.653, 0.181, -9.44], [-3.73, 0.133, -9.365], [-1.371, 0.692, -9.28], [-5.803, 2.612, -7.804], [-7.672, 4.065, -7.688], [-0.138, 4.324, -7.826], [-1.782, 2.566, -7.727], [-9.742, 2.933, -7.612], [-3.796, 3.87, -7.684], [-1.908, 1.341, -5.732], [-9.644, 1.396, -5.785], [-5.756, 1.337, -5.808], [-0.007, -0.0, -5.757], [-7.695, 0.016, -5.781], [-3.826, -0.042, -5.804], [0.0, 4.08, -3.846], [-7.693, 4.08, -3.846], [-3.846, 4.08, -3.846], [-9.616, 2.72, -3.846], [-5.77, 2.72, -3.846], [-1.923, 2.72, -3.846], [-9.616, 1.36, -1.923], [-5.77, 1.36, -1.923], [-1.923, 1.36, -1.923], [-7.693, 0.0, -1.923], [-3.846, 0.0, -1.923], [0.0, 0.0, -1.923], [-7.693, 4.08, 0.0], [-3.846, 4.08, 0.0], [0.0, 4.08, 0.0], [-5.77, 2.72, 0.0], [-1.923, 2.72, 0.0], [-9.616, 2.72, 0.0], [-5.77, 1.36, 1.923], [-1.923, 1.36, 1.923], [-9.616, 1.36, 1.923], [-3.846, 0.0, 1.923], [0.0, 0.0, 1.923], [-7.693, 0.0, 1.923], [-3.846, 4.08, 3.846], [0.0, 4.08, 3.846], [-7.693, 4.08, 3.846], [-1.923, 2.72, 3.846], [-9.616, 2.72, 3.846], [-5.77, 2.72, 3.846], [-1.926, 1.317, 5.738], [-9.602, 1.393, 5.789], [-5.795, 1.425, 5.853], [0.017, 0.02, 5.79], [-7.664, 0.051, 5.683], [-3.894, 0.029, 5.707], [-3.897, 3.933, 7.441], [-7.736, 4.561, 7.818], [-0.088, 4.007, 7.622], [-1.965, 2.608, 7.691], [-6.399, 1.956, 8.169], [-9.495, 2.977, 7.64], [-8.648, 1.125, 8.87], [-3.335, -0.129, 9.144], [-5.69, 4.029, 9.026], [-1.836, 1.57, 9.787], [-10.808, 4.151, 9.838], [-4.993, 1.333, 10.098], [-8.12, 4.192, 10.401], [-2.044, 4.264, 10.817], [0.464, 1.042, 9.714], [-9.535, 2.032, 11.364], [-7.207, 0.869, 10.851], [-4.093, 3.213, 11.257], [-3.452, 0.448, 11.816], [-0.048, 3.326, 12.23], [-5.62, 4.806, 12.139], [-7.566, 3.297, 12.531], [-0.291, 5.974, 12.097], [-9.62, 5.134, 12.218], [-2.386, 2.273, 12.898], [-7.716, 1.003, 13.224], [-6.073, 3.13, 14.318], [-9.495, 3.472, 13.866], [-3.969, 0.535, 14.135], [-0.604, 3.388, 14.435], [-6.346, 0.777, 15.198], [-3.708, 3.299, 14.585], [-0.61, 0.638, 14.405], [-2.112, 4.714, 15.78], [-8.069, 4.746, 15.839], [-2.022, 1.972, 15.891], [-8.16, 2.089, 15.997], [-4.824, 4.722, 16.244], [-10.828, 4.747, 15.91], [-4.665, 2.004, 16.41], [-10.824, 1.997, 15.861], [-3.377, 3.362, 18.26], [-9.497, 3.375, 17.898], [-3.361, 0.549, 18.208], [-9.494, 0.617, 17.907], [-0.689, 0.636, 17.974], [-6.593, 0.644, 17.872], [-0.716, 3.387, 18.034], [-6.597, 3.404, 17.9], [-10.713, 2.007, 19.94], [-5.178, 2.027, 19.829], [-10.77, 4.665, 19.912], [-5.063, 4.747, 20.117], [-1.947, 1.993, 20.066], [-8.044, 2.02, 19.777], [-2.088, 4.667, 20.306], [-8.05, 4.649, 19.838]]}}, {"contact_face": "(111)", "contact_strains_percent": [0.6, -1.5], "area_angstrom2": 104.6, "formula": "Cu13Pt102Si131", "electron_barrier_eV": 0.56, "hole_barrier_eV": 0.56, "interface_energy_J_per_m2": -2.92, "rough_electron_barriers_at_the_semiconductors_upper_and_lower_faces_from_the_field_in_its_middle_eV": [0.39, 0.73], "depth_of_the_deepest_atom_whose_bonding_differs_from_the_bulks_angstrom": 5.8, "k_mesh": [6, 2, 1], "largest_force_eV_per_angstrom": 0.084, "relaxation_settled": true, "thickest_mixed_layer_angstrom": 7.9, "contact_atoms": 115, "contact_atoms_over_3.6_angstrom_from_the_semiconductors": 23, "structure_from_the_learned_potential": {"lattice_angstrom": [[0.0, 5.44, 0.0], [-19.232, 0.0, 0.0], [-7.722, 1.942, 39.853]], "species": ["Si", "Si", "Si", "Cu", "Cu", "Cu", "Cu", "Pt", "Si", "Pt", "Pt", "Pt", "Pt", "Pt", "Pt", "Pt", "Pt", "Si", "Pt", "Pt", "Si", "Si", "Si", "Si", "Pt", "Pt", "Pt", "Pt", "Pt", "Pt", "Si", "Pt", "Si", "Si", "Si", "Pt", "Si", "Si", "Pt", "Pt", "Si", "Pt", "Si", "Pt", "Si", "Pt", "Si", "Pt", "Si", "Pt", "Pt", "Si", "Pt", "Si", "Pt", "Si", "Si", "Si", "Si", "Si", "Si", "Si", "Si", "Si", "Si", "Si", "Si", "Si", "Si", "Si", "Si", "Si", "Si", "Si", "Si", "Si", "Si", "Si", "Si", "Si", "Si", "Si", "Si", "Si", "Si", "Si", "Si", "Si", "Si", "Si", "Si", "Si", "Si", "Si", "Si", "Si", "Si", "Si", "Si", "Si", "Si", "Si", "Si", "Si", "Si", "Si", "Si", "Si", "Si", "Si", "Si", "Si", "Si", "Si", "Si", "Si", "Si", "Si", "Si", "Si", "Si", "Si", "Si", "Si", "Si", "Si", "Si", "Si", "Si", "Si", "Si", "Si", "Si", "Si", "Si", "Si", "Si", "Si", "Si", "Si", "Pt", "Si", "Si", "Pt", "Si", "Si", "Si", "Pt", "Pt", "Pt", "Pt", "Si", "Cu", "Si", "Pt", "Pt", "Pt", "Si", "Pt", "Si", "Si", "Pt", "Si", "Pt", "Si", "Pt", "Si", "Pt", "Pt", "Si", "Pt", "Pt", "Pt", "Si", "Si", "Pt", "Pt", "Si", "Si", "Si", "Pt", "Pt", "Si", "Pt", "Pt", "Pt", "Pt", "Pt", "Pt", "Pt", "Cu", "Cu", "Cu", "Cu", "Si", "Si", "Si", "Si", "Pt", "Pt", "Pt", "Pt", "Pt", "Pt", "Pt", "Pt", "Pt", "Pt", "Pt", "Pt", "Pt", "Pt", "Pt", "Pt", "Cu", "Cu", "Cu", "Cu", "Pt", "Pt", "Pt", "Pt", "Pt", "Pt", "Pt", "Pt", "Pt", "Pt", "Pt", "Pt", "Pt", "Pt", "Pt", "Pt", "Pt", "Pt", "Pt", "Pt", "Pt", "Pt", "Pt", "Pt", "Pt", "Pt", "Pt", "Pt"], "cartesian_positions_angstrom": [[-15.658, 1.762, -16.047], [-10.726, 1.553, -15.975], [-1.23, 4.69, -15.933], [-8.306, 3.137, -15.921], [-3.46, 3.155, -15.583], [-15.878, 4.262, -15.773], [-1.203, 1.801, -15.56], [-18.194, 0.346, -15.622], [-13.412, 4.586, -15.456], [-5.931, 4.37, -15.403], [-5.888, 1.648, -15.325], [-8.443, 0.304, -15.439], [-11.032, 4.532, -15.356], [-13.124, 2.239, -15.385], [-16.97, 2.423, -14.204], [-19.444, 3.806, -14.032], [-14.808, 0.479, -14.026], [-7.234, 3.096, -13.9], [-9.652, 2.306, -13.978], [-2.489, -0.014, -13.794], [-4.914, 0.292, -13.699], [-17.095, 4.886, -13.729], [-9.719, 5.245, -13.469], [-2.095, 2.308, -13.35], [-4.346, 3.342, -13.226], [-11.922, 0.868, -13.232], [-19.132, 1.199, -13.078], [-12.556, 3.641, -12.976], [-7.1, 1.042, -12.629], [-15.494, 3.671, -12.239], [-13.931, 1.854, -12.111], [-8.505, 3.867, -11.98], [-10.694, 2.646, -11.854], [-5.895, 2.839, -11.552], [-17.669, 2.458, -11.626], [-3.662, 1.23, -11.465], [-3.035, 4.276, -11.477], [-13.721, 4.868, -11.26], [-0.871, 3.232, -11.305], [-17.779, 5.013, -11.341], [-8.275, 0.318, -10.558], [-12.199, 3.463, -10.076], [-1.835, 1.552, -9.912], [-6.076, 1.326, -9.767], [-16.377, 0.833, -9.957], [-6.73, 4.044, -9.747], [-4.463, 5.04, -9.723], [-10.005, 1.744, -9.84], [-0.446, 5.063, -9.8], [-14.034, 1.216, -9.654], [-16.31, 3.154, -9.572], [-11.772, 0.29, -9.451], [-17.702, -0.115, -8.285], [-15.119, 4.808, -8.052], [-8.316, 0.521, -8.113], [-5.742, 2.573, -7.77], [-13.629, 2.869, -7.893], [-17.653, 2.281, -7.865], [-2.149, 2.519, -7.762], [-11.574, 4.088, -7.701], [-3.896, 4.042, -7.672], [-0.246, 3.787, -7.668], [-7.688, 3.821, -7.405], [-9.671, 2.663, -7.618], [-13.503, 1.509, -5.848], [-9.677, 1.282, -5.745], [-5.703, 1.353, -5.745], [-1.918, 1.288, -5.776], [-17.281, 1.366, -5.756], [-11.646, 0.023, -5.768], [-7.64, 0.068, -5.711], [-3.833, -0.05, -5.755], [0.03, -0.079, -5.831], [-15.347, 0.071, -5.782], [-11.539, 4.08, -3.846], [-7.693, 4.08, -3.846], [-3.846, 4.08, -3.846], [0.0, 4.08, -3.846], [-15.386, 4.08, -3.846], [-9.616, 2.72, -3.846], [-5.77, 2.72, -3.846], [-1.923, 2.72, -3.846], [-17.309, 2.72, -3.846], [-13.462, 2.72, -3.846], [-9.616, 1.36, -1.923], [-5.77, 1.36, -1.923], [-1.923, 1.36, -1.923], [-17.309, 1.36, -1.923], [-13.462, 1.36, -1.923], [-7.693, 0.0, -1.923], [-3.846, 0.0, -1.923], [-19.232, 0.0, -1.923], [-15.386, 0.0, -1.923], [-11.539, 0.0, -1.923], [-7.693, 4.08, 0.0], [-3.846, 4.08, 0.0], [0.0, 4.08, 0.0], [-15.386, 4.08, 0.0], [-11.539, 4.08, 0.0], [-5.77, 2.72, 0.0], [-1.923, 2.72, 0.0], [-17.309, 2.72, 0.0], [-13.462, 2.72, 0.0], [-9.616, 2.72, 0.0], [-5.77, 1.36, 1.923], [-1.923, 1.36, 1.923], [-17.309, 1.36, 1.923], [-13.462, 1.36, 1.923], [-9.616, 1.36, 1.923], [-3.846, 0.0, 1.923], [-19.232, 0.0, 1.923], [-15.386, 0.0, 1.923], [-11.539, 0.0, 1.923], [-7.693, 0.0, 1.923], [-3.846, 4.08, 3.846], [0.0, 4.08, 3.846], [-15.386, 4.08, 3.846], [-11.539, 4.08, 3.846], [-7.693, 4.08, 3.846], [-1.923, 2.72, 3.846], [-17.309, 2.72, 3.846], [-13.462, 2.72, 3.846], [-9.616, 2.72, 3.846], [-5.77, 2.72, 3.846], [-2.049, 1.496, 5.92], [-17.292, 1.442, 5.863], [-13.504, 1.361, 5.761], [-9.655, 1.332, 5.759], [-5.831, 1.323, 5.758], [0.056, -0.035, 5.822], [-15.421, -0.0, 5.759], [-11.624, -0.023, 5.811], [-7.739, -0.017, 5.71], [-3.887, -0.019, 5.806], [-17.557, 3.709, 6.852], [-3.585, 3.238, 6.95], [-7.959, 4.046, 7.598], [-11.828, 3.945, 7.741], [-0.479, 4.19, 7.923], [-13.79, 2.555, 7.773], [-2.66, 5.213, 7.965], [-6.129, 2.508, 7.758], [-15.341, 4.451, 7.902], [-10.004, 0.183, 7.94], [-9.861, 2.624, 7.901], [-1.13, 1.846, 8.243], [-18.283, 1.036, 9.008], [-16.251, 2.008, 8.243], [-17.64, 4.272, 9.22], [-4.298, 3.151, 9.164], [0.206, 2.179, 10.926], [-14.487, 0.566, 9.535], [-6.63, 4.114, 9.604], [-8.4, 0.187, 9.667], [-12.624, 2.072, 9.862], [-6.353, 1.352, 9.806], [-11.91, 4.795, 10.014], [-4.359, 5.468, 9.766], [-2.448, 1.46, 10.144], [-16.542, 2.548, 10.639], [-10.146, 3.116, 10.267], [-2.628, 4.193, 11.094], [-0.841, 0.185, 11.591], [-15.597, 4.737, 11.304], [-13.478, 3.722, 11.449], [-18.178, 4.394, 12.189], [-11.264, 1.121, 11.624], [-8.339, 4.204, 11.699], [-8.882, 1.489, 11.684], [-6.506, 2.58, 11.866], [-4.771, 0.807, 12.054], [-16.656, 1.504, 12.722], [-2.266, 2.11, 12.784], [-2.891, 5.233, 13.256], [-14.471, 0.509, 13.078], [-12.158, 4.905, 13.168], [-12.768, 2.213, 13.176], [-6.493, 4.968, 13.097], [-16.143, 3.672, 13.615], [-9.788, 5.248, 13.324], [-0.331, 0.642, 13.981], [-4.664, 3.464, 13.281], [-0.303, 3.091, 13.65], [-6.778, 1.711, 14.154], [-14.376, 4.456, 14.961], [-17.101, 5.35, 14.986], [-10.686, 1.177, 15.059], [-8.062, 4.652, 14.846], [-2.244, 3.812, 15.041], [-17.774, 2.633, 15.175], [-15.136, 1.772, 15.032], [-10.72, 3.872, 15.19], [-4.931, 5.306, 15.13], [-2.56, 1.124, 15.285], [-8.631, 2.358, 15.51], [-12.817, 2.531, 15.597], [-4.755, 2.436, 15.466], [-0.055, 4.642, 15.84], [-1.774, 5.097, 17.464], [-16.13, 2.257, 17.456], [-11.39, 5.123, 17.476], [-6.597, 2.388, 17.076], [-4.164, 1.055, 17.314], [-18.478, 3.538, 17.68], [-13.764, 0.956, 17.175], [-9.003, 3.773, 17.42], [-4.174, 3.803, 17.271], [-18.523, 0.889, 17.425], [-13.741, 3.71, 17.497], [-9.004, 0.992, 17.411], [-1.718, 2.368, 17.456], [-16.107, 4.977, 17.469], [-11.358, 2.401, 17.481], [-6.613, 5.114, 17.233], [-3.386, 5.079, 19.69], [-17.738, 2.272, 19.829], [-12.911, 5.107, 19.705], [-8.15, 2.393, 19.634], [-3.398, 2.35, 19.709], [-17.77, 5.065, 19.808], [-12.917, 2.36, 19.788], [-8.151, 5.121, 19.712], [-1.001, 0.952, 19.74], [-15.326, 3.662, 19.759], [-10.527, 1.049, 19.813], [-5.788, 3.714, 19.56], [-0.955, 3.678, 19.803], [-15.279, 0.952, 19.72], [-10.559, 3.776, 19.806], [-5.777, 1.003, 19.572], [-19.392, 2.263, 22.056], [-14.433, 5.052, 21.958], [-9.763, 2.429, 22.114], [-4.982, 5.046, 21.899], [-2.582, 3.651, 22.0], [-16.922, 0.977, 21.996], [-12.112, 3.733, 22.166], [-7.345, 0.993, 21.953], [-2.544, 0.949, 22.132], [-16.93, 3.667, 22.015], [-12.111, 1.011, 22.112], [-7.363, 3.721, 21.948], [-19.369, 4.999, 22.146], [-14.476, 2.331, 22.079], [-9.717, 5.116, 22.187], [-4.992, 2.322, 21.998]]}, "structure_relaxed_in_r2scan": {"lattice_angstrom": [[0.0, 5.44, 0.0], [-19.232, 0.0, 0.0], [-7.447, 1.812, 39.924]], "species": ["Si", "Si", "Si", "Cu", "Cu", "Cu", "Cu", "Pt", "Si", "Pt", "Pt", "Pt", "Pt", "Pt", "Pt", "Pt", "Pt", "Si", "Pt", "Pt", "Si", "Si", "Si", "Si", "Pt", "Pt", "Pt", "Pt", "Pt", "Pt", "Si", "Pt", "Si", "Si", "Si", "Pt", "Si", "Si", "Pt", "Pt", "Si", "Pt", "Si", "Pt", "Si", "Pt", "Si", "Pt", "Si", "Pt", "Pt", "Si", "Pt", "Si", "Pt", "Si", "Si", "Si", "Si", "Si", "Si", "Si", "Si", "Si", "Si", "Si", "Si", "Si", "Si", "Si", "Si", "Si", "Si", "Si", "Si", "Si", "Si", "Si", "Si", "Si", "Si", "Si", "Si", "Si", "Si", "Si", "Si", "Si", "Si", "Si", "Si", "Si", "Si", "Si", "Si", "Si", "Si", "Si", "Si", "Si", "Si", "Si", "Si", "Si", "Si", "Si", "Si", "Si", "Si", "Si", "Si", "Si", "Si", "Si", "Si", "Si", "Si", "Si", "Si", "Si", "Si", "Si", "Si", "Si", "Si", "Si", "Si", "Si", "Si", "Si", "Si", "Si", "Si", "Si", "Si", "Si", "Si", "Si", "Si", "Si", "Pt", "Si", "Si", "Pt", "Si", "Si", "Si", "Pt", "Pt", "Pt", "Pt", "Si", "Cu", "Si", "Pt", "Pt", "Pt", "Si", "Pt", "Si", "Si", "Pt", "Si", "Pt", "Si", "Pt", "Si", "Pt", "Pt", "Si", "Pt", "Pt", "Pt", "Si", "Si", "Pt", "Pt", "Si", "Si", "Si", "Pt", "Pt", "Si", "Pt", "Pt", "Pt", "Pt", "Pt", "Pt", "Pt", "Cu", "Cu", "Cu", "Cu", "Si", "Si", "Si", "Si", "Pt", "Pt", "Pt", "Pt", "Pt", "Pt", "Pt", "Pt", "Pt", "Pt", "Pt", "Pt", "Pt", "Pt", "Pt", "Pt", "Cu", "Cu", "Cu", "Cu", "Pt", "Pt", "Pt", "Pt", "Pt", "Pt", "Pt", "Pt", "Pt", "Pt", "Pt", "Pt", "Pt", "Pt", "Pt", "Pt", "Pt", "Pt", "Pt", "Pt", "Pt", "Pt", "Pt", "Pt", "Pt", "Pt", "Pt", "Pt"], "cartesian_positions_angstrom": [[-15.894, 1.92, -16.188], [-11.034, 1.829, -16.149], [-1.331, 4.849, -15.988], [-8.612, 3.552, -15.901], [-3.745, 3.287, -15.679], [-16.059, 4.426, -15.901], [-1.374, 1.895, -15.609], [-18.282, 0.485, -15.618], [-13.58, 4.745, -15.619], [-6.232, 4.239, -15.13], [-5.859, 1.562, -15.343], [-8.587, 0.658, -15.18], [-11.212, 4.903, -15.664], [-13.33, 2.416, -15.436], [-17.02, 2.616, -14.242], [-19.514, 3.818, -14.158], [-14.987, 0.629, -14.146], [-7.636, 2.635, -13.984], [-10.177, 2.701, -14.131], [-2.421, 0.067, -13.816], [-4.787, 0.188, -13.841], [-17.173, 4.983, -13.709], [-9.922, 5.041, -13.541], [-1.98, 2.314, -13.224], [-4.186, 3.33, -13.221], [-12.13, 0.566, -13.243], [-19.008, 1.256, -12.986], [-12.64, 3.307, -12.971], [-6.798, 0.964, -12.538], [-15.325, 3.861, -12.34], [-14.202, 1.761, -12.108], [-8.726, 3.632, -11.97], [-10.847, 2.165, -11.911], [-5.634, 2.697, -11.493], [-17.504, 2.585, -11.647], [-3.645, 1.101, -11.438], [-2.972, 4.216, -11.392], [-13.398, 4.951, -11.369], [-0.756, 3.358, -11.323], [-17.66, 5.011, -11.287], [-8.288, 0.229, -10.773], [-11.99, 3.499, -10.127], [-1.795, 1.67, -9.993], [-5.986, 1.297, -9.645], [-16.304, 1.023, -9.998], [-6.734, 4.041, -9.985], [-4.461, 4.911, -9.696], [-9.94, 1.651, -9.892], [-0.373, 5.212, -9.789], [-13.952, 1.201, -9.604], [-16.161, 3.355, -9.567], [-11.725, 0.279, -9.365], [-17.692, 0.185, -8.363], [-14.908, 4.754, -8.037], [-8.221, 0.435, -8.274], [-5.668, 2.558, -7.684], [-13.522, 2.807, -7.787], [-17.569, 2.504, -7.885], [-2.042, 2.594, -7.782], [-11.463, 3.96, -7.69], [-3.852, 4.037, -7.624], [-0.18, 3.952, -7.66], [-7.605, 3.791, -7.536], [-9.54, 2.544, -7.648], [-13.497, 1.45, -5.808], [-9.655, 1.288, -5.696], [-5.722, 1.301, -5.713], [-1.91, 1.334, -5.791], [-17.276, 1.412, -5.809], [-11.606, -0.008, -5.793], [-7.67, 0.026, -5.775], [-3.812, -0.03, -5.738], [0.024, -0.015, -5.784], [-15.377, 0.038, -5.81], [-11.539, 4.08, -3.846], [-7.693, 4.08, -3.846], [-3.846, 4.08, -3.846], [0.0, 4.08, -3.846], [-15.386, 4.08, -3.846], [-9.616, 2.72, -3.846], [-5.77, 2.72, -3.846], [-1.923, 2.72, -3.846], [-17.309, 2.72, -3.846], [-13.462, 2.72, -3.846], [-9.616, 1.36, -1.923], [-5.77, 1.36, -1.923], [-1.923, 1.36, -1.923], [-17.309, 1.36, -1.923], [-13.462, 1.36, -1.923], [-7.693, 0.0, -1.923], [-3.846, 0.0, -1.923], [-19.232, 0.0, -1.923], [-15.386, 0.0, -1.923], [-11.539, 0.0, -1.923], [-7.693, 4.08, 0.0], [-3.846, 4.08, 0.0], [0.0, 4.08, 0.0], [-15.386, 4.08, 0.0], [-11.539, 4.08, 0.0], [-5.77, 2.72, 0.0], [-1.923, 2.72, 0.0], [-17.309, 2.72, 0.0], [-13.462, 2.72, 0.0], [-9.616, 2.72, 0.0], [-5.77, 1.36, 1.923], [-1.923, 1.36, 1.923], [-17.309, 1.36, 1.923], [-13.462, 1.36, 1.923], [-9.616, 1.36, 1.923], [-3.846, 0.0, 1.923], [-19.232, 0.0, 1.923], [-15.386, 0.0, 1.923], [-11.539, 0.0, 1.923], [-7.693, 0.0, 1.923], [-3.846, 4.08, 3.846], [0.0, 4.08, 3.846], [-15.386, 4.08, 3.846], [-11.539, 4.08, 3.846], [-7.693, 4.08, 3.846], [-1.923, 2.72, 3.846], [-17.309, 2.72, 3.846], [-13.462, 2.72, 3.846], [-9.616, 2.72, 3.846], [-5.77, 2.72, 3.846], [-2.142, 1.557, 5.92], [-17.27, 1.509, 5.899], [-13.475, 1.336, 5.682], [-9.641, 1.307, 5.766], [-5.826, 1.307, 5.771], [0.191, -0.131, 5.888], [-15.413, 0.079, 5.658], [-11.614, -0.039, 5.815], [-7.736, -0.023, 5.721], [-3.876, -0.042, 5.833], [-17.502, 3.781, 7.065], [-3.666, 3.199, 7.011], [-7.959, 4.072, 7.615], [-11.819, 3.928, 7.766], [-0.645, 4.084, 7.856], [-13.815, 2.531, 7.626], [-2.77, 5.144, 8.068], [-6.174, 2.493, 7.778], [-15.146, 4.441, 7.696], [-10.137, 0.336, 8.014], [-9.827, 2.689, 7.892], [-1.119, 1.692, 8.088], [-18.288, 1.034, 9.067], [-16.257, 2.185, 8.436], [-18.096, 4.162, 9.481], [-4.344, 3.101, 9.254], [0.229, 1.937, 11.145], [-14.567, 0.558, 9.396], [-6.644, 4.122, 9.635], [-8.428, 0.173, 9.63], [-12.59, 1.97, 9.61], [-6.4, 1.365, 9.839], [-11.915, 4.723, 10.056], [-4.378, 5.501, 9.849], [-2.363, 1.469, 10.125], [-16.538, 2.593, 10.793], [-10.157, 3.131, 10.256], [-2.433, 4.162, 10.897], [-0.346, -0.319, 11.15], [-15.387, 4.705, 11.257], [-13.386, 3.444, 11.404], [-17.845, 4.042, 12.427], [-11.372, 1.19, 11.571], [-8.376, 4.216, 11.691], [-8.943, 1.497, 11.616], [-6.577, 2.556, 11.926], [-4.773, 0.784, 12.095], [-16.547, 1.321, 12.738], [-2.323, 2.16, 12.751], [-2.669, 5.218, 12.99], [-14.376, 0.474, 13.106], [-12.122, 4.858, 13.041], [-12.71, 2.181, 13.314], [-6.542, 4.983, 13.084], [-16.018, 3.273, 13.968], [-9.84, 5.359, 13.292], [-0.286, 0.517, 13.638], [-4.66, 3.541, 13.186], [-0.294, 2.922, 13.722], [-6.723, 1.713, 14.196], [-14.173, 4.252, 14.838], [-17.083, 5.085, 15.002], [-10.634, 1.162, 15.148], [-8.153, 4.715, 14.797], [-2.148, 3.921, 14.946], [-17.796, 2.343, 15.221], [-15.09, 1.354, 15.275], [-10.783, 3.877, 15.216], [-4.798, 5.375, 15.039], [-2.479, 1.207, 15.198], [-8.602, 2.423, 15.495], [-12.794, 2.371, 15.758], [-4.67, 2.505, 15.353], [-0.125, 5.065, 15.807], [-1.81, 5.21, 17.431], [-16.124, 2.402, 17.534], [-11.37, 5.17, 17.536], [-6.582, 2.468, 17.019], [-4.166, 1.142, 17.246], [-18.481, 3.737, 17.51], [-13.734, 1.03, 17.474], [-8.981, 3.845, 17.425], [-4.18, 3.886, 17.181], [-18.534, 1.064, 17.52], [-13.732, 3.778, 17.52], [-8.963, 1.073, 17.469], [-1.727, 2.49, 17.387], [-16.081, 5.125, 17.529], [-11.315, 2.46, 17.586], [-6.604, 5.193, 17.133], [-3.392, 5.145, 19.649], [-17.699, 2.437, 19.778], [-12.894, 5.16, 19.842], [-8.134, 2.432, 19.688], [-3.392, 2.431, 19.636], [-17.728, 5.15, 19.802], [-12.907, 2.437, 19.899], [-8.123, 5.15, 19.742], [-0.996, 1.056, 19.693], [-15.271, 3.786, 19.845], [-10.53, 1.071, 19.895], [-5.787, 3.758, 19.487], [-0.946, 3.794, 19.7], [-15.273, 1.073, 19.836], [-10.517, 3.814, 19.866], [-5.77, 1.047, 19.51], [-19.34, 2.4, 21.881], [-14.424, 5.143, 22.118], [-9.712, 2.459, 22.165], [-4.945, 5.099, 21.855], [-2.528, 3.767, 21.97], [-16.896, 1.13, 22.019], [-12.064, 3.784, 22.184], [-7.282, 1.04, 21.98], [-2.505, 1.065, 22.06], [-16.851, 3.814, 22.098], [-12.105, 1.066, 22.22], [-7.307, 3.761, 22.004], [-19.346, 5.116, 22.045], [-14.477, 2.412, 22.228], [-9.658, 5.165, 22.25], [-4.94, 2.383, 21.928]]}}], "notes_on_the_results": {"notes": ["the chemical potentials given are in the middle of the range that the two crystals allow; the search could add or remove atoms at those, as if from a reservoir, and the interface energy includes what that gained; had the two crystals been their only source, with pure elements left over, the same cells would give about −2.9 J/m², or less if those elements reacted in turn", "in all of its cells the two crystals have mixed, so the interface isn't abrupt: the barrier there is that of the mixed layer found, and not of the contact's own crystal and face, and the interface energy includes the heat of that reaction, as far as this thin cell and short search let it go"]}, "run_times": ["structure search with the learned potential PET-MAD, 3 runs (93 to 246 atoms): 547 to 1,367 s each on 16 vCPUs (AMD EPYC).", "r²SCAN relaxation in our DFT code, 2 runs (93 to 136 atoms): 166 to 489 s each on 16 vCPUs (AMD EPYC).", "r²SCAN single point in our DFT code (93 atoms): 271 s on 16 vCPUs (AMD EPYC).", "r²SCAN single point in our DFT code (136 atoms): 137 s on 16 vCPUs (AMD EPYC).", "r²SCAN relaxation in our DFT code (246 atoms): 1,394 s on 60 vCPUs (AMD EPYC).", "r²SCAN single point in our DFT code (246 atoms): 232 s on 60 vCPUs (AMD EPYC)."]}